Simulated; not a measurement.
{"formula": "LaLuO3", "space_group": "R-3c", "property": "Seebeck coefficient against doping and temperature", "of": {"carriers": "holes"}, "method": {"name": "Boltzmann equation at a constant relaxation time, on r²SCAN's bands with spin–orbit coupling", "program": "The DFT code and BoltzTraP2 26.3.1", "known_error": "In our only tests with gaps over 1 eV in r²SCAN, on three oxides and TiCoSb, whose gaps reach 2.2 eV, it fell short of all 14 measured coefficients, typically by a third."}, "notes": ["r²SCAN puts lutetium's filled 4f level too high, which may make the holes too heavy. In our tests on 66 wide-gap oxides of Lu, their conductivity mass in r²SCAN was typically 1.5 times that on HSE06's bands, and in 20 it was over twice that.", "BoltzTraP2 interpolated the bands from 66 k-points that symmetry leaves distinct, and misses further points near the edges by about 1 meV.", "Each mass is that of one parabolic band with as many holes and the same conductivity or Seebeck coefficient.", "The values without an axis are for grains of all orientations side by side.", "While one sign of carrier conducts, the coefficient depends on how the relaxation time changes with energy, and not on its length. The second set of values has scattering in proportion to the density of states, which in doped crystals missed measurements by more, nearly always falling short, and sometimes had the wrong sign.", "Doping only moves the Fermi level in the static crystal's bands, which is crude at 10²¹ per cm³. Phonon drag and polarons are left out, and whether the crystal can be so doped or so heated isn't calculated.", "The remaining notes are on the crystal's structure and ground state.", "The gap in r²SCAN is typically 20 to 30% too narrow, by our tests."], "caution": "Some of these results are doubtful; see the notes after them.", "values": {"net_doping_per_cm3": [1e+18, 1e+19, 1e+20, 1e+21], "seebeck_coefficient_microvolt_per_K": {"300 K": [569, 374, 208, 122], "600 K": [739, 541, 349, 181], "900 K": [805, 606, 410, 221]}, "seebeck_coefficient_with_scattering_by_density_of_states_microvolt_per_K": {"300 K": [469, 273, 97, 12], "600 K": [603, 405, 214, 66], "900 K": [688, 490, 294, 119]}, "seebeck_coefficient_by_axis_microvolt_per_K": {"a": {"300 K": [575, 381, 216, 129], "600 K": [748, 551, 358, 187], "900 K": [811, 613, 415, 225]}, "c": {"300 K": [561, 366, 197, 110], "600 K": [724, 526, 334, 170], "900 K": [794, 596, 399, 213]}}, "conductivity_over_relaxation_time_1e18_per_ohm_m_s": {"300 K": [0.016, 0.16, 1.5, 11], "600 K": [0.011, 0.11, 1.1, 9.0], "900 K": [0.0079, 0.079, 0.78, 7.0]}, "conductivity_over_relaxation_time_by_axis_1e18_per_ohm_m_s": {"a": {"300 K": [0.014, 0.14, 1.3, 10], "600 K": [0.0099, 0.099, 0.97, 8.6], "900 K": [0.0075, 0.075, 0.74, 6.8]}, "c": {"300 K": [0.021, 0.21, 1.9, 12], "600 K": [0.013, 0.13, 1.2, 9.8], "900 K": [0.0086, 0.086, 0.85, 7.5]}}, "fermi_level_below_the_valence_band_top_eV": {"300 K": [-0.1, -0.04, 0.03, 0.13], "600 K": [-0.29, -0.17, -0.05, 0.09], "900 K": [-0.52, -0.34, -0.16, 0.03]}, "conductivity_mass_in_electron_masses": {"300 K": [1.7, 1.7, 1.9, 2.6], "600 K": [2.6, 2.6, 2.7, 3.1], "900 K": [3.6, 3.6, 3.6, 4.0]}, "seebeck_mass_in_electron_masses": {"300 K": [1.8, 1.8, 2.2, 4.6], "600 K": [3.3, 3.4, 3.5, 4.1], "900 K": [3.7, 3.7, 3.7, 3.8]}, "highest_power_factor_over_relaxation_time_1e10_W_per_m_K2_s": {"300 K": 16, "600 K": 29, "900 K": 34}, "doping_at_that_power_factor_per_cm3": {"300 K": 1e+21, "600 K": 1e+21, "900 K": 1e+21}, "seebeck_coefficient_at_that_power_factor_microvolt_per_K": {"300 K": 122, "600 K": 181, "900 K": 221}, "gap_of_these_bands_eV": 4.17}, "structure": {"cell": {"a": 5.962, "c": 14.367}, "sites": [["La", "6a", 0, 0, 0.25], ["Lu", "6b", 0, 0, 0], ["O", "18e", 0.3905, 0, 0.25]], "relaxed_in": "r²SCAN", "starting_structure": "a calculated one from the Open Quantum Materials Database"}, "ground_state": {"method": "r²SCAN", "program": "dft", "energy_above_hull_meV_per_atom": 45, "magnetic_order": "none"}, "notes_on_the_results": {"notes": ["The bands have a gap of 4.17 eV, against a gap of 4.35 eV without spin–orbit coupling. r²SCAN puts empty f bands too low and filled ones too high, so these results would be unreliable if the narrow f bands of La lay near a band edge, which this calculation doesn't tell.", "Within 0.3 eV of their top, the valence bands have maxima at Γ (one valley).", "The highest power factor is sought among the dopings of 10¹⁷ to 10²¹ per cm³ that give the coefficient the carriers' own sign, and leave the Fermi level within 0.5 eV of the gap. At 300, 600 and 900 K it is still rising at one of those limits.", "The remaining notes are on the crystal's structure and ground state.", "The crystal lies 45 meV per atom above another structure of this formula, one from the Materials Project in space group Pnma."]}, "run_times": {"this_property": ["r²SCAN+SOC single point with band energies, 2 runs (10 atoms, 4×4×4 k-mesh): 10 s (bands at 44 k-points) and 10 s (bands at 46 k-points) on 16 vCPUs (AMD EPYC).", "BoltzTraP2, band interpolation and Boltzmann transport (10 atoms, 20 bands, 66 irreducible k-points): 9 s on 4 vCPUs (AMD EPYC).", "BoltzTraP2, band interpolation and search for valleys (10 atoms, 20 bands, 66 irreducible k-points): 3 s on 4 vCPUs (AMD EPYC).", "Together these used 6.1 vCPU-minutes."]}}